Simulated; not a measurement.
{"material": "amorphous SiO₂/largely crystalline HfO₂ with an oxide layer of 75% Sr and 25% Ge", "family": "dipole layers between amorphous silica and largely crystalline hafnia", "design": {"dopant": "Ge", "codopant": "Sr", "share": 75}, "added_cations_1e14_per_cm2": {"Ge": 1.81, "Sr": 5.44}, "method": "Learned potentials made this structure. NEP89 quenched the two films, and PET-MAD relaxed them, and then, with every mass set to 25 u, melted the middle of the stack at 5000 K, held it at 3200 K for 4.5 ps, cooled it to 1400 K in 9 ps and then to 100 K, and relaxed it. r²SCAN at 500 eV (PAW, Γ point, dipole correction) then relaxed it for up to 12 steps, towards 0.12 eV/Å. Atoms tagged 0 stayed where the potentials put them, and those tagged 2 moved as one body. The undoped stacks' and crystalline oxides' values were calculated beforehand in the DFT code, with the same PAW files. A threshold shift is the vacuum step of a blank, which is the same stack with a layer of HfO₂, less this stack's.", "check_against_measurements": "This method missed its check: for six elements, differences between mean shifts were 0.32 V off, where 0.25 was allowed and predicting no change gives 0.44. That supports a large change's direction, and not its size. The other quantities are unchecked. No measured shift was compared for Ge. Measured with Sr alone, in other stacks: the most negative of five caps of unknown dose (Kirsch et al., Applied Physics Letters, 2008), whose shifts were 0.25 to 0.6 V in size (Sivasubramani et al., VLSI Symposium 2007).", "limits": "There is no silicon channel, gate metal or fixed charge, and the layer was put at the interface by hand. The potentials have no explicit long-range electrostatics. PET-MAD's energies favour large dipoles more than r²SCAN's do, so it probably exaggerates differences between layers. The slab's free faces can set its gap. The melt's height is fixed by an assumed volume for each oxide, which the added thickness mostly repeats.", "note": "This is one small glass. Its step scatters from glass to glass by 0.6 to 1.2 V, depending on the layer, so only the mean of many is a prediction. A state's shares are as the DFT code divides it among the atoms, and another division would give other shares.", "zero_of_the_shifts": "The blank only adds HfO₂ to HfO₂, which should shift nothing, yet its vacuum step lies 0.26 ± 0.05 V from that of the stack with no layer, for an unknown cause. So the zero of these shifts is unsure by about that much, and those from the blank were mostly more negative than the measured ones.", "threshold_shift_of_all_cells_V": {"mean": -0.923, "standard_error": 0.083, "cells": 128, "mean_from_the_stack_with_no_layer": -0.659}, "r2SCAN": {"vacuum_step_hafnia_less_silica_eV": 0.743, "slab_gap_eV": 3.231, "highest_filled_state_shares": {"O": 0.91, "Si": 0.0, "Hf": 0.04, "Ge": 0.0, "Sr": 0.05}, "lowest_empty_state_shares": {"O": 0.62, "Si": 0.36, "Hf": 0.0, "Ge": 0.0, "Sr": 0.02}, "threshold_shift_V": -2.362, "largest_force_left_eV_per_angstrom": 0.106, "dopants": {"Ge": {"effective_coordination_number": 3.91, "oxygen_bond_angstrom": 1.745, "share_of_its_oxygens_on_Si": 0.62, "share_of_its_oxygens_on_Hf": 0.12}, "Sr": {"effective_coordination_number": 4.62, "oxygen_bond_angstrom": 2.466, "share_of_its_oxygens_on_Si": 0.73, "share_of_its_oxygens_on_Hf": 0.31}}, "Si_O_Si_bridges": 40, "oxygens_on_one_Si": 16, "O_O_bonds": 0}, "structure_from_the_learned_potentials": {"cell_angstrom": [10.5, 10.5, 29.0], "elements": "O O O O O O Si Si O Si Si O Si Si O O O Si O O O O O Si O Si O O O O O O Si O O Si Si Si O Si O O O O Si O O O Si O O Si Si Si O Si O O O Si O Si O O O Si O O O Si O O O Hf O Hf O O Hf O O O O O Hf Hf O O O O O O Hf O Hf O O O O Hf O O O O O O Hf Hf Hf Hf O O Hf O O O Hf Hf O O O Hf O O O Hf Hf Hf O Hf O O O Hf Hf O O Hf O O O O O Hf Ge O Sr O O O O O Ge Sr Sr O O Sr O O Sr Sr", "tags": "010010110101110000001111100001100101110110010101000011100010001111111111211221122212122212112112111122211112121122222122212122222121121112112111111111111111111111", "positions_angstrom": [[6.141, 8.973, 7.314], [0.032, 3.856, 13.596], [9.391, 1.949, 9.074], [10.166, 5.298, 6.268], [0.974, 7.752, 9.807], [6.963, 2.756, 8.426], [8.324, 3.187, 9.192], [9.907, 7.737, 14.55], [1.742, 6.793, 5.496], [4.664, 8.818, 10.424], [8.683, 5.002, 6.874], [9.06, 0.216, 11.234], [7.189, 4.276, 11.762], [5.834, 10.234, 12.589], [5.403, 3.307, 6.468], [3.148, 7.397, 7.672], [1.824, 9.548, 7.997], [3.17, 6.574, 6.268], [3.683, 3.306, 8.446], [4.172, 9.455, 9.063], [5.256, 7.363, 10.074], [9.711, 0.966, 13.668], [6.289, 3.337, 12.705], [3.312, 3.51, 10.052], [6.275, 5.16, 10.8], [0.199, 6.823, 6.018], [8.494, 9.266, 6.59], [4.538, 7.1, 5.539], [6.724, 8.22, 5.018], [4.239, 2.758, 11.162], [7.326, 4.96, 16.571], [7.877, 6.436, 6.652], [0.592, 8.653, 8.584], [8.077, 5.215, 12.76], [10.077, 9.801, 9.067], [9.029, 0.348, 9.59], [4.62, 3.541, 15.444], [4.542, 6.41, 16.414], [7.638, 0.006, 8.828], [4.817, 2.641, 12.673], [5.396, 7.645, 15.964], [3.407, 5.007, 6.519], [8.854, 4.558, 8.447], [4.346, 6.623, 13.033], [5.357, 8.448, 5.957], [3.939, 3.259, 13.891], [4.016, 9.436, 6.299], [7.306, 10.49, 13.153], [8.147, 7.855, 5.808], [7.968, 3.675, 6.188], [6.979, 1.038, 6.48], [7.304, 10.127, 7.301], [3.839, 8.099, 13.025], [5.096, 5.793, 9.902], [5.797, 2.495, 15.633], [4.506, 4.257, 7.435], [0.11, 7.644, 7.42], [5.345, 5.358, 8.348], [4.958, 5.153, 15.405], [3.329, 9.028, 7.747], [9.567, 7.525, 5.04], [6.842, 2.643, 6.816], [8.089, 3.314, 10.792], [9.21, 8.813, 13.521], [5.837, 9.784, 11.041], [8.911, 10.349, 12.912], [3.637, 5.147, 10.26], [8.794, 6.914, 15.478], [10.048, 4.653, 16.445], [8.778, 5.646, 16.593], [3.338, 3.54, 16.448], [1.789, 3.23, 10.26], [10.337, 3.681, 23.98], [3.244, 9.49, 18.679], [1.508, 8.25, 18.326], [10.336, 10.371, 22.454], [5.086, 9.253, 22.167], [5.114, 3.242, 18.406], [5.019, 6.919, 19.841], [5.085, 6.531, 21.968], [5.086, 4.002, 22.158], [6.834, 3.682, 23.977], [3.297, 2.693, 20.029], [8.586, 9.256, 22.162], [5.087, 1.648, 19.836], [6.836, 5.12, 22.448], [10.338, 6.487, 23.92], [10.334, 1.238, 23.931], [9.091, 0.581, 18.195], [1.585, 9.252, 22.163], [10.327, 5.426, 20.308], [3.274, 7.957, 20.135], [1.585, 7.779, 23.551], [3.322, 0.187, 20.361], [3.215, 4.105, 18.537], [8.587, 4.006, 22.166], [8.576, 8.516, 18.419], [10.233, 4.974, 11.092], [0.488, 8.318, 15.608], [6.762, 9.521, 18.456], [5.093, 1.28, 21.97], [8.586, 6.534, 21.965], [3.333, 8.927, 23.982], [6.887, 0.204, 20.148], [1.59, 5.472, 18.334], [6.794, 5.447, 20.074], [6.834, 4.19, 18.52], [1.586, 2.532, 23.556], [8.566, 7.037, 19.901], [5.085, 7.78, 23.554], [10.315, 2.744, 20.138], [7.033, 10.261, 16.669], [10.338, 5.118, 22.448], [3.336, 6.485, 23.924], [1.59, 6.529, 21.966], [10.334, 8.929, 23.978], [3.336, 10.366, 22.453], [10.369, 9.505, 18.745], [6.835, 6.488, 23.922], [6.836, 8.93, 23.98], [8.587, 1.286, 21.97], [1.548, 1.608, 19.88], [1.588, 3.999, 22.162], [10.342, 7.996, 20.198], [3.337, 3.679, 23.979], [3.337, 5.117, 22.449], [8.585, 7.784, 23.55], [5.087, 2.534, 23.552], [3.338, 1.237, 23.923], [8.627, 1.636, 19.828], [1.582, 1.279, 21.973], [6.785, 7.944, 20.127], [5.032, 8.424, 18.436], [6.836, 10.372, 22.455], [10.401, 4.224, 18.645], [10.319, 0.172, 20.391], [6.876, 2.708, 20.034], [8.586, 2.533, 23.557], [4.86, 0.42, 18.288], [8.583, 3.18, 18.266], [6.84, 1.239, 23.931], [1.538, 0.258, 18.439], [3.4, 5.393, 20.251], [1.564, 6.831, 19.839], [2.264, 8.3, 15.682], [5.192, 9.051, 13.501], [4.979, 0.127, 15.722], [4.96, 1.046, 12.954], [2.901, 6.686, 16.096], [8.932, 5.936, 18.215], [3.511, 8.731, 11.544], [4.68, 5.817, 17.965], [9.914, 5.207, 12.729], [8.314, 1.678, 16.041], [1.594, 4.696, 15.209], [2.615, 8.56, 13.976], [0.091, 6.587, 13.619], [1.044, 5.547, 9.34], [1.476, 2.992, 18.29], [3.025, 9.549, 16.549], [6.491, 6.72, 14.139], [0.142, 2.386, 11.752]]}, "structure_after_r2SCAN": {"cell_angstrom": [10.5, 10.5, 29.0], "elements": "O O O O O O Si Si O Si Si O Si Si O O O Si O O O O O Si O Si O O O O O O Si O O Si Si Si O Si O O O O Si O O O Si O O Si Si Si O Si O O O Si O Si O O O Si O O O Si O O O Hf O Hf O O Hf O O O O O Hf Hf O O O O O O Hf O Hf O O O O Hf O O O O O O Hf Hf Hf Hf O O Hf O O O Hf Hf O O O Hf O O O Hf Hf Hf O Hf O O O Hf Hf O O Hf O O O O O Hf Ge O Sr O O O O O Ge Sr Sr O O Sr O O Sr Sr", "tags": "010010110101110000001111100001100101110110010101000011100010001111111111211221122212122212112112111122211112121122222122212122222121121112112111111111111111111111", "positions_angstrom": [[6.141, 8.973, 7.314], [-0.017, 3.932, 13.592], [9.391, 1.949, 9.074], [10.166, 5.298, 6.268], [0.99, 7.759, 9.802], [6.963, 2.756, 8.426], [8.322, 3.185, 9.206], [9.749, 7.882, 14.448], [1.742, 6.793, 5.496], [4.643, 8.834, 10.434], [8.683, 5.002, 6.874], [9.019, 0.276, 11.212], [7.129, 4.268, 11.762], [5.745, 10.313, 12.564], [5.403, 3.307, 6.468], [3.148, 7.397, 7.672], [1.824, 9.548, 7.997], [3.17, 6.574, 6.268], [3.683, 3.306, 8.446], [4.172, 9.455, 9.063], [5.233, 7.379, 10.071], [9.62, 1.056, 13.648], [6.219, 3.326, 12.69], [3.263, 3.547, 10.028], [6.221, 5.156, 10.797], [0.199, 6.823, 6.018], [8.494, 9.266, 6.59], [4.538, 7.1, 5.539], [6.724, 8.22, 5.018], [4.19, 2.808, 11.13], [7.074, 5.24, 16.408], [7.877, 6.436, 6.652], [0.592, 8.653, 8.584], [7.993, 5.212, 12.766], [10.077, 9.801, 9.067], [9.032, 0.36, 9.583], [4.396, 3.71, 15.388], [4.327, 6.628, 16.325], [7.638, 0.006, 8.828], [4.718, 2.699, 12.661], [5.184, 7.831, 15.812], [3.407, 5.007, 6.519], [8.854, 4.558, 8.447], [4.249, 6.704, 12.938], [5.357, 8.448, 5.957], [3.79, 3.362, 13.807], [4.016, 9.436, 6.299], [7.202, 10.682, 13.096], [8.147, 7.855, 5.808], [7.968, 3.675, 6.188], [6.979, 1.038, 6.48], [7.304, 10.127, 7.301], [3.753, 8.182, 12.999], [5.059, 5.808, 9.902], [5.607, 2.701, 15.561], [4.506, 4.257, 7.435], [0.11, 7.644, 7.42], [5.345, 5.358, 8.348], [4.677, 5.329, 15.338], [3.329, 9.028, 7.747], [9.567, 7.525, 5.04], [6.842, 2.643, 6.816], [8.046, 3.32, 10.792], [9.058, 8.91, 13.378], [5.805, 9.818, 11.027], [8.8, 10.467, 12.878], [3.581, 5.187, 10.211], [8.603, 7.145, 15.383], [9.797, 4.916, 16.374], [8.527, 5.899, 16.505], [3.114, 3.688, 16.376], [1.735, 3.276, 10.214], [10.089, 4.084, 23.87], [3.009, 9.832, 18.57], [1.265, 8.57, 18.186], [10.087, 10.774, 22.345], [4.838, 9.656, 22.058], [4.877, 3.551, 18.309], [4.782, 7.276, 19.735], [4.837, 6.934, 21.858], [4.838, 4.404, 22.048], [6.585, 4.085, 23.868], [3.053, 3.05, 19.946], [8.337, 9.659, 22.052], [4.849, 1.983, 19.73], [6.587, 5.522, 22.339], [10.09, 6.89, 23.81], [10.085, 1.64, 23.822], [8.842, 0.914, 18.103], [1.336, 9.654, 22.053], [10.068, 5.812, 20.189], [3.03, 8.326, 20.01], [1.336, 8.182, 23.442], [3.083, 0.558, 20.233], [2.98, 4.42, 18.471], [8.338, 4.409, 22.056], [8.35, 8.843, 18.312], [10.141, 5.028, 11.085], [0.322, 8.53, 15.457], [6.523, 9.844, 18.376], [4.845, 1.683, 21.861], [8.337, 6.936, 21.856], [3.084, 9.33, 23.872], [6.643, 0.579, 20.043], [1.346, 5.793, 18.228], [6.546, 5.818, 19.975], [6.579, 4.525, 18.45], [1.337, 2.935, 23.447], [8.33, 7.392, 19.794], [4.837, 8.183, 23.445], [10.07, 3.11, 20.044], [6.829, 10.495, 16.558], [10.09, 5.52, 22.339], [3.088, 6.887, 23.814], [1.342, 6.931, 21.856], [10.086, 9.331, 23.869], [3.087, 10.768, 22.344], [10.129, 9.849, 18.652], [6.587, 6.89, 23.813], [6.588, 9.332, 23.871], [8.338, 1.689, 21.861], [1.301, 1.951, 19.772], [1.339, 4.402, 22.052], [10.109, 8.364, 20.091], [3.089, 4.081, 23.869], [3.088, 5.52, 22.339], [8.336, 8.186, 23.441], [4.839, 2.936, 23.443], [3.09, 1.639, 23.813], [8.379, 1.992, 19.732], [1.333, 1.682, 21.864], [6.544, 8.317, 20.013], [4.792, 8.724, 18.281], [6.588, 10.774, 22.346], [10.15, 4.553, 18.571], [10.078, 0.549, 20.276], [6.628, 3.085, 19.952], [8.338, 2.936, 23.448], [4.648, 0.728, 18.179], [8.324, 3.508, 18.176], [6.592, 1.642, 23.821], [1.3, 0.591, 18.327], [3.156, 5.767, 20.132], [1.323, 7.181, 19.72], [2.084, 8.526, 15.616], [5.113, 9.125, 13.457], [4.786, 0.325, 15.627], [4.806, 1.093, 12.914], [2.693, 6.917, 16.057], [8.634, 6.237, 18.108], [3.449, 8.803, 11.503], [4.498, 6.084, 17.878], [9.82, 5.255, 12.726], [8.082, 1.942, 15.984], [1.379, 4.902, 15.276], [2.517, 8.68, 13.909], [-0.064, 6.684, 13.582], [0.978, 5.544, 9.362], [1.233, 3.327, 18.19], [2.787, 9.84, 16.427], [6.349, 6.731, 14.128], [0.197, 2.396, 11.832]]}, "run_times": ["melt and quench of 2 cells with the learned potential PET-MAD, 64 runs (162 atoms): 2,434 to 6,188 s each on 4 vCPUs (AMD EPYC, Intel Xeon).", "r²SCAN relaxation, 128 runs (162 atoms): 106 to 1,242 s each on 16 vCPUs (AMD EPYC, Intel Xeon).", "HSE06 single point, 4 runs (162 atoms): 413 to 866 s each on 16 vCPUs (AMD EPYC, Intel Xeon)."]}